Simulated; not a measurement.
{"material": "amorphous Sn₀.₅Ti₀.₅O₁.₄₅N₀.₃₆ on GaN", "family": "amorphous insulators on GaN and silicon carbide", "design": {"channel": "GaN", "host": "Ti", "guest": "Sn", "share": 0.5, "nitrogen": 0.2}, "what": "one cell of amorphous Sn₀.₅Ti₀.₅O₁.₄₅N₀.₃₆", "formula": "Sn19Ti19N14O55", "method": "Quenched from the melt with the learned potential PET-MAD, which also gave the vibrations, and relaxed with its cell in r²SCAN (our DFT code). The gap with vibrations is from one snapshot, so its difference from the gap at rest is noisy. A gap is at Γ. It passes over one filled level for every 20 anions, and up to as many empty ones that are spread over fewer than ten atoms. The optical permittivity is from r²SCAN in VASP.", "check_against_measurements": {"summary": "Barriers for holes were compared with 18 photoemission values from three groups, mostly of simple oxides on GaN. A change of insulator within one group's values was 0.63 eV off, against 1.03 eV for predicting no change, but among the metal oxides alone it was hardly better than predicting no change. Barriers for electrons failed the same check (1.6 eV off, no better than no change), and oxynitrides, the interface's own dipole and the other properties are unchecked.", "properties": {"barrier for holes": {"bar": "missed, with an error in a change of 0.63 eV, where 0.5 was allowed and predicting no change gives 1.03", "least_change_taken_as_resolved": "0.65 eV"}}, "failed": {"barrier for electrons": "an error in a change of 1.63 eV, against a bar of 0.50 and 1.60 for predicting no change"}}, "known_limit": "Against 12 measured cases on GaN and SiC, ten of this method's conduction edges were within about 0.8 eV, as often high as low. MgO's was about 3 eV too low, and that of an oxide of Al and Ti 1.5 eV too high. So a change in the barrier for electrons between insulators was no better than predicting none.", "caveats": ["By our own rule, a cell is partly crystallised if its cations' strongest Bragg peak is over half a perfect crystal's. Glassy ones have 0.15 to 0.4 of it, and some lie between.", "The hybrid's gaps of these glasses can miss those of real films by about 2 eV either way. Silica's is 9.9 eV against a measured 8.9 (Afanas'ev and Stesmans, 2000), and MgO's barriers on GaN are 2.3 eV for holes and 0.1 for electrons, against a measured 1.2 and 2.8 (Supardan and colleagues, 2019)."], "quench_ps": 14.1, "partly_crystallised": false, "density_g_cm3": 4.284, "optical_permittivity_zz": 4.911, "gap_ev": {"r2scan": 2.297, "hse06": 3.171, "dielectric_dependent_pbe0": 3.531, "dielectric_dependent_pbe0_with_vibrations": 3.298}, "cations": {"Sn": {"anions_around": 5.0, "median_bond_angstrom": 2.067}, "Ti": {"anions_around": 5.0, "median_bond_angstrom": 1.898}}, "largest_force_left_ev_angstrom": 0.048, "structure_from_learned_potential": {"lattice_angstrom": [[11.769, 0.0, 0.0], [0.0, 11.769, 0.0], [0.0, 0.0, 11.769]], "sites_fractional": [["O", 0.9178, 0.2057, 0.5159], ["Ti", 0.7877, 0.7404, 0.5516], ["O", 0.2357, 0.2921, 0.0965], ["O", 0.5671, 0.4337, 0.9184], ["Sn", 0.5099, 0.5498, 0.3043], ["Sn", 0.5508, 0.3458, 0.0786], ["Sn", 0.0486, 0.2391, 0.0971], ["Sn", 0.7781, 0.2678, 0.599], ["Sn", 0.866, 0.4922, 0.7095], ["Ti", 0.4552, 0.3607, 0.8206], ["N", 0.5524, 0.1559, 0.2734], ["O", 0.1329, 0.9716, 0.1895], ["O", 0.4518, 0.9186, 0.357], ["O", 0.2163, 0.8254, 0.0234], ["O", 0.3501, 0.0999, 0.5946], ["O", 0.7075, 0.1288, 0.6672], ["O", 0.1319, 0.9462, 0.8649], ["Ti", 0.0415, 0.4619, 0.3055], ["O", 0.6383, 0.4396, 0.3278], ["O", 0.498, 0.2404, 0.7425], ["O", 0.5579, 0.7063, 0.3169], ["O", 0.0566, 0.1967, 0.2668], ["O", 0.7264, 0.2449, 0.435], ["Sn", 0.7291, 0.1075, 0.1207], ["O", 0.9165, 0.0861, 0.8128], ["N", 0.6208, 0.2279, 0.2079], ["O", 0.331, 0.1099, 0.3285], ["O", 0.3028, 0.3524, 0.8586], ["O", 0.1002, 0.6134, 0.9847], ["N", 0.9914, 0.7834, 0.8268], ["O", 0.8079, 0.0751, 0.3016], ["O", 0.7061, 0.1324, 0.9438], ["Ti", 0.1339, 0.7452, 0.9127], ["Ti", 0.966, 0.9307, 0.8744], ["Ti", 0.3786, 0.4875, 0.5815], ["O", 0.8322, 0.6585, 0.4264], ["O", 0.2865, 0.9072, 0.6805], ["N", 0.8648, 0.5317, 0.8868], ["O", 0.2008, 0.9401, 0.4469], ["Ti", 0.5878, 0.2786, 0.3702], ["O", 0.1742, 0.1912, 0.4554], ["Sn", 0.1644, 0.0632, 0.3301], ["O", 0.968, 0.883, 0.0195], ["O", 0.5179, 0.2207, 0.5083], ["N", 0.0559, 0.3168, 0.9386], ["O", 0.0845, 0.027, 0.6438], ["O", 0.8716, 0.3098, 0.7423], ["Ti", 0.2737, 0.2273, 0.946], ["Sn", 0.963, 0.9698, 0.1602], ["N", 0.909, 0.8529, 0.2738], ["Ti", 0.7697, 0.4579, 0.2356], ["Ti", 0.1295, 0.4343, 0.5962], ["Sn", 0.3588, 0.9364, 0.5162], ["N", 0.8892, 0.3814, 0.3058], ["O", 0.2422, 0.563, 0.6066], ["Ti", 0.8428, 0.9405, 0.3912], ["Ti", 0.4636, 0.0238, 0.2381], ["O", 0.7499, 0.431, 0.6013], ["Sn", 0.8891, 0.2164, 0.344], ["O", 0.024, 0.4158, 0.1363], ["O", 0.3718, 0.765, 0.5288], ["Ti", 0.5692, 0.8156, 0.428], ["Ti", 0.8917, 0.6914, 0.2911], ["O", 0.795, 0.9097, 0.8418], ["N", 0.9036, 0.1222, 0.0974], ["O", 0.2923, 0.3582, 0.5623], ["Ti", 0.0472, 0.9058, 0.5386], ["Sn", 0.2514, 0.7341, 0.6438], ["O", 0.1512, 0.1173, 0.0222], ["O", 0.4122, 0.3286, 0.3454], ["Sn", 0.5077, 0.072, 0.9596], ["O", 0.3547, 0.0031, 0.1246], ["N", 0.581, 0.0087, 0.1087], ["O", 0.2352, 0.7072, 0.807], ["Sn", 0.3161, 0.3804, 0.212], ["Sn", 0.7075, 0.5258, 0.9656], ["Ti", 0.23, 0.0197, 0.776], ["Sn", 0.0135, 0.2284, 0.8015], ["Sn", 0.3464, 0.2228, 0.4682], ["Sn", 0.0085, 0.4778, 0.9755], ["O", 0.036, 0.4899, 0.7036], ["O", 0.1815, 0.1664, 0.8059], ["N", 0.7153, 0.4097, 0.0915], ["O", 0.4466, 0.5318, 0.4558], ["Sn", 0.5294, 0.1038, 0.6461], ["O", 0.024, 0.612, 0.2885], ["N", 0.4476, 0.4772, 0.1548], ["Ti", 0.7433, 0.0556, 0.817], ["N", 0.8147, 0.6571, 0.6821], ["N", 0.8884, 0.8771, 0.5342], ["O", 0.5736, 0.0252, 0.8045], ["O", 0.1025, 0.7718, 0.5775], ["Sn", 0.8296, 0.723, 0.84], ["O", 0.0849, 0.2753, 0.6467], ["O", 0.3342, 0.048, 0.9038], ["O", 0.5253, 0.958, 0.5605], ["O", 0.6324, 0.7448, 0.5482], ["Ti", 0.2291, 0.9753, 0.0441], ["O", 0.1943, 0.4402, 0.3012], ["O", 0.0527, 0.4439, 0.471], ["Ti", 0.0631, 0.1535, 0.553], ["O", 0.0099, 0.0328, 0.4207], ["O", 0.6977, 0.8866, 0.3866], ["O", 0.6945, 0.6904, 0.9385], ["O", 0.8036, 0.6044, 0.1957], ["O", 0.4584, 0.4731, 0.7097], ["N", 0.4461, 0.2366, 0.9818]]}, "structure_after_r2scan": {"lattice_angstrom": [[11.559, -0.099, -0.029], [-0.099, 11.824, 0.121], [-0.029, 0.121, 12.03]], "sites_fractional": [["O", 0.924, 0.2093, 0.5103], ["Ti", 0.801, 0.7317, 0.5507], ["O", 0.2295, 0.3114, 0.0847], ["O", 0.5592, 0.425, 0.9207], ["Sn", 0.5139, 0.5706, 0.3139], ["Sn", 0.5319, 0.3546, 0.0878], ["Sn", 0.0521, 0.2406, 0.0963], ["Sn", 0.7815, 0.2647, 0.5931], ["Sn", 0.8688, 0.4833, 0.7092], ["Ti", 0.4528, 0.3517, 0.8178], ["N", 0.5595, 0.1572, 0.2759], ["O", 0.1195, 0.9747, 0.1939], ["O", 0.4504, 0.927, 0.3654], ["O", 0.1905, 0.8233, 0.0334], ["O", 0.3511, 0.0994, 0.5823], ["O", 0.7088, 0.1248, 0.6619], ["O", 0.1167, 0.9444, 0.8687], ["Ti", 0.0456, 0.4648, 0.3103], ["O", 0.6419, 0.4481, 0.3242], ["O", 0.4973, 0.2395, 0.7322], ["O", 0.5739, 0.7228, 0.3384], ["O", 0.0559, 0.1936, 0.2643], ["O", 0.7301, 0.2478, 0.4325], ["Sn", 0.7228, 0.1277, 0.1028], ["O", 0.9138, 0.0785, 0.8113], ["N", 0.6217, 0.232, 0.2124], ["O", 0.3293, 0.116, 0.3226], ["O", 0.2977, 0.3657, 0.8452], ["O", 0.104, 0.5997, 0.9811], ["N", 0.985, 0.7735, 0.8506], ["O", 0.8263, 0.0767, 0.2982], ["O", 0.7072, 0.1282, 0.9301], ["Ti", 0.1328, 0.7366, 0.9189], ["Ti", 0.9526, 0.9251, 0.8812], ["Ti", 0.3901, 0.4883, 0.5863], ["O", 0.8343, 0.654, 0.4244], ["O", 0.2838, 0.9089, 0.6816], ["N", 0.8616, 0.5175, 0.8813], ["O", 0.2003, 0.938, 0.4455], ["Ti", 0.588, 0.2866, 0.3673], ["O", 0.175, 0.1922, 0.4516], ["Sn", 0.1615, 0.0634, 0.3296], ["O", 0.9263, 0.9016, 0.024], ["O", 0.5226, 0.2229, 0.5055], ["N", 0.0602, 0.3083, 0.9312], ["O", 0.0813, 0.0258, 0.6423], ["O", 0.8765, 0.3005, 0.7346], ["Ti", 0.2628, 0.2464, 0.9409], ["Sn", 0.947, 0.9809, 0.1642], ["N", 0.9045, 0.8537, 0.2748], ["Ti", 0.7703, 0.4618, 0.2312], ["Ti", 0.1376, 0.4322, 0.5978], ["Sn", 0.3572, 0.9347, 0.5199], ["N", 0.8928, 0.3888, 0.3092], ["O", 0.2504, 0.5613, 0.6152], ["Ti", 0.8528, 0.9431, 0.3922], ["Ti", 0.4598, 0.0297, 0.2439], ["O", 0.7532, 0.4263, 0.5996], ["Sn", 0.8892, 0.2238, 0.342], ["O", 0.0081, 0.4094, 0.1268], ["O", 0.3721, 0.7653, 0.5382], ["Ti", 0.5784, 0.8347, 0.4407], ["Ti", 0.895, 0.692, 0.2923], ["O", 0.7875, 0.9009, 0.8267], ["N", 0.9008, 0.1331, 0.0906], ["O", 0.2986, 0.3604, 0.5592], ["Ti", 0.0547, 0.9038, 0.5429], ["Sn", 0.2551, 0.731, 0.6544], ["O", 0.1584, 0.117, 0.0271], ["O", 0.4192, 0.3316, 0.3458], ["Sn", 0.4953, 0.0663, 0.9516], ["O", 0.3483, 0.9935, 0.1369], ["N", 0.5715, 0.0258, 0.1032], ["O", 0.2408, 0.7125, 0.8144], ["Sn", 0.3263, 0.3867, 0.2044], ["Sn", 0.7039, 0.5126, 0.9607], ["Ti", 0.2311, 0.0064, 0.7902], ["Sn", 0.0177, 0.2183, 0.7987], ["Sn", 0.3485, 0.2271, 0.4636], ["Sn", 0.0082, 0.4656, 0.9682], ["O", 0.0411, 0.482, 0.7022], ["O", 0.1918, 0.1562, 0.8105], ["N", 0.7102, 0.4088, 0.0939], ["O", 0.4671, 0.5342, 0.4674], ["Sn", 0.5277, 0.1058, 0.6406], ["O", 0.0299, 0.6144, 0.2878], ["N", 0.4479, 0.5116, 0.1704], ["Ti", 0.7375, 0.0492, 0.8088], ["N", 0.827, 0.649, 0.6809], ["N", 0.8943, 0.8704, 0.5307], ["O", 0.5653, 0.0256, 0.7997], ["O", 0.1039, 0.7695, 0.5898], ["Sn", 0.8231, 0.7134, 0.8344], ["O", 0.0944, 0.2691, 0.6482], ["O", 0.3338, 0.9956, 0.9118], ["O", 0.5263, 0.9566, 0.5659], ["O", 0.6499, 0.7603, 0.5562], ["Ti", 0.2244, 0.9721, 0.0525], ["O", 0.192, 0.4247, 0.2914], ["O", 0.0641, 0.4484, 0.4723], ["Ti", 0.0671, 0.1528, 0.553], ["O", 0.0115, 0.0297, 0.4268], ["O", 0.6969, 0.9168, 0.3911], ["O", 0.6875, 0.6753, 0.9287], ["O", 0.8035, 0.6095, 0.1978], ["O", 0.4699, 0.4704, 0.7105], ["N", 0.4246, 0.2245, 0.9531]]}, "run_times": ["r²SCAN and HSE06 on the channel's crystal in our DFT code (4 atoms): 11 s on 16 vCPUs (Intel Xeon).", "melt, quench and vibrations of the glass with PET-MAD, 6 runs (107 atoms): 877 to 2,845 s each on 4 vCPUs (AMD EPYC, Intel Xeon).", "r²SCAN relaxation of the glass in our DFT code, 6 runs (107 atoms): 274 to 1,668 s each on 16 vCPUs (AMD EPYC, Intel Xeon).", "levels of the glass in our DFT code, once with HSE06 and twice with dielectric-dependent PBE0, 6 runs (107 atoms): 598 to 853 s each on 16 vCPUs (Intel Xeon).", "melt and quench of the insulator on the channel with PET-MAD, 10 runs (289 atoms): 1,271 to 1,899 s each on 16 vCPUs (AMD EPYC).", "r²SCAN relaxation of the stack in our DFT code, 10 runs (379 atoms): 464 to 1,783 s each on 16 vCPUs (AMD EPYC, Intel Xeon)."]}